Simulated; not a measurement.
{"step": "SiH2N(CH3)2* → N(CH3)2* + SiH2*", "face": "C49-TiSi₂(021)", "about": "Part of a network of reactions for the thermal atomic layer deposition of TiSi2 on itself. The slab was cut from the crystal at rev-vdW-DF2's lattice (a = 3.537, b = 13.585, c = 3.572 Å), and is 8.6 Å thick, with its lowest 56% of atoms held and Si outermost. In rev-vdW-DF2 it had the lowest surface energy, by only 0.1%, of 34 endings of 9 low-index faces that aren't polar, each in its smallest cell, at chemical potentials midway between those of the film's equilibria with its two neighbouring solids. In rev-vdW-DF2's tests of this slab with Cl, CO and an adatom, a finer k-mesh than the energies' moved an energy of adsorption by up to 0.010 eV (0.7%), a wider cell (where the site was the same) by 0.01 eV (0.8%), and more held layers by 0.04 eV (3.3%), where the percentages are of those energies' mean size. By rev-vdW-DF2's static energies this ending would take up more Si even at the film's Si-poor limit, so a lone fragment here binds to a face that would probably be partly covered. The solid TiSi2 of a cycle's reactions is the usual form, against which this one's static energy is -0.015 eV an atom in rev-vdW-DF2. The film is taken to be this form of the crystal, though it may grow in another, or be amorphous.", "method": "Plane-wave PAW DFT in our DFT code. rev-vdW-DF2 made the structures and vibrations, from starts that learned potentials proposed, and r²SCAN+rVV10, optB88-vdW and RPBE are single points on those structures. optB88-vdW is close kin to rev-vdW-DF2, so their agreement shows little, and RPBE has no dispersion, so it binds large fragments too weakly. A star marks what is adsorbed. Each fragment is alone in its cell on a clean face, where a film that grows is crowded and rough. Energies are electronic, with no zero-point energy unless they say so. The slab is Ti30Si60, with its lowest 50 atoms held, in a cell of 1.36 nm² by 25 Å, with a dipole correction. Its k-mesh is 2×2 shifted for structures and 3×3 for energies, which are extrapolated from a Gaussian smearing of 0.2 eV. Each energy had a search for lower electronic states. rev-vdW-DF2's also tested for a magnet, and the other methods have spin only where it found one. Wavenumbers are with the slab held still, so by the reduced mass the stretch of a bond to one of its atoms is too low, by up to about half where that atom is much the lighter. Reactants and products are each at their lowest found, and apart, from runs that aren't among those timed here. Atoms count as bonded within 1.22 times the sum of their covalent radii plus 0.1 Å, and hollows of different stacking aren't told apart.", "search": "The learned potential PET-MAD began 18 scans and 40 guesses with the bonds half made, and refined the lowest, which it also tried at 24 other places. Another learned potential climbed from 32 copies of the lowest tops. DFT tried 3 of the lowest paths, and a lower one may exist. Moves between sites and conformers are taken to be faster than the step. One calculator jumped between all these structures, which is the likely cause of any warning on its trajectory's energy.", "known_errors": ["Against 15 barriers of small molecules on Ru, Rh, Ir and NiAl, derived from measurements (three are those of functionals that match molecular beams, one of them RPBE), the mean absolute error was 0.41 eV (46% of the mean size) in rev-vdW-DF2, 0.50 (55%) in r²SCAN+rVV10, 0.35 (39%) in optB88-vdW and 0.16 (18%) in RPBE. On average rev-vdW-DF2 put the 7 from the gas 0.56 eV (77%) too low, the 5 splittings on the surface 0.29 eV (31%) too low and the 3 recombinations 0.28 eV (22%) too high. In rev-vdW-DF2, 29 differences between them of over 0.2 eV (0.87 on average) were 58% off, and 86% had the right sign. So rev-vdW-DF2 missed our pass mark (0.2 eV and 25%, with differences under 50% off and 85% right in sign). RPBE met it. Trends between faces are barely tested. No measured case had a halogen, a precursor or a large ligand, or was on Mo or a silicide.", "A random 162 steps were searched again on PET-MAD alone, about three times as hard and from another seed. In rev-vdW-DF2 its top was over 0.1 eV lower (about 14% of a typical barrier) in 24, and that much higher in 11. Only 10 of the lower ones were converged saddles that lead to the products, and those were at most 0.5 eV lower.", "As a test of the program alone, VASP made r²SCAN+rVV10 single points on the same structures for 1099 steps of smaller fragments without spin. Its barriers differed from our DFT code's by a mean 0.004 eV (0.6% of their mean size), and by at most 0.03."], "outcome": "In DFT a rough band between a minimum of the reactants and one of the products showed no saddle above both, so the top is the highest minimum on it.", "top_above_the_reactants_eV": {"rev-vdW-DF2": 0.27, "r²SCAN+rVV10": 0.3, "optB88-vdW": 0.2, "RPBE": 0.22, "range": "0.10 eV, 40% of their mean size (0.10 eV without RPBE)"}, "reaction_energy_eV": {"rev-vdW-DF2": -0.27, "r²SCAN+rVV10": -0.4, "optB88-vdW": -0.32, "RPBE": -0.28, "range": "0.13 eV, 41% of their mean size (0.13 eV without RPBE)", "signs": "agree"}, "rates": {"about": "By transition-state theory, at kT/h over the highest in free energy of the top and the two sides, with no tunnelling, diffusion or count of equivalent paths. Where two fragments meet, a constant is per site, and is to be multiplied by both coverages. The adsorbate's atoms vibrate harmonically on a rigid slab, with imaginary modes and those under 50 cm⁻¹ raised to that, which understates the entropy of what is loosely bound.", "°C": [200, 300, 400], "forward": {"rev-vdW-DF2_zero_point_change_to_the_top_eV": -0.06, "rev-vdW-DF2_prefactor_over_the_top_at_300_°C_per_s": "1.7e+14", "log10_rate_constant_per_s": {"rev-vdW-DF2": [11.8, 12.4, 12.8], "r²SCAN+rVV10": [11.5, 12.1, 12.6], "optB88-vdW": [12.5, 13.0, 13.1], "RPBE": [12.4, 12.9, 13.1], "range": [1.0, 0.9, 0.5], "range_without_RPBE": [1.0, 0.9, 0.5]}}, "backward": {"rev-vdW-DF2_zero_point_change_to_the_top_eV": -0.01, "rev-vdW-DF2_prefactor_over_the_top_at_300_°C_per_s": "1.8e+14", "log10_rate_constant_per_s": {"rev-vdW-DF2": [8.4, 9.5, 10.3], "r²SCAN+rVV10": [6.7, 8.2, 9.2], "optB88-vdW": [8.6, 9.7, 10.4], "RPBE": [8.9, 9.9, 10.6], "range": [2.2, 1.7, 1.4], "range_without_RPBE": [1.9, 1.5, 1.2]}}}, "in_rev-vdW-DF2": {"apart": {"SiH2N(CH3)2*": "N to 1 Si; Si to 2 Si and 2 Ti; H to 1 Ti", "N(CH3)2*": "N to 1 Si and 1 Ti", "SiH2*": "Si to 2 Si and 2 Ti; H to 1 Ti"}, "along_the_path": {"before": {"eV_against_the_top_on_the_structures_mesh": -0.26, "parting_N5–Si10_Å": 2.0, "bonded": "N to 1 Si; Si to 2 Si and 2 Ti; H to 1 Ti"}, "top": {"eV_against_the_top_on_the_structures_mesh": 0.0, "parting_N5–Si10_Å": 3.04, "bonded": "N to 1 Si; Si to 1 Si and 2 Ti; H to 1 Ti"}, "after": {"eV_against_the_top_on_the_structures_mesh": 0.0, "parting_N5–Si10_Å": 3.04, "bonded": "N to 1 Si; Si to 1 Si and 2 Ti; H to 1 Ti"}}, "at_the_top": {"bonds_to_the_slab_Å": {"N5–Si(s)": [1.76], "Si10–Si(s)": [2.37], "Si10–Ti(s)": [2.58, 2.7], "H12–Ti(s)": [1.87]}, "own_bonds_Å": {"C1–N5": 1.46, "N5–C6": 1.46, "Si10–H11": 1.5, "Si10–H12": 1.59}, "bader_charge_e": -0.99, "bader_charges_e": {"C1": 0.33, "N5": -1.43, "C6": 0.33, "Si10": 0.99}, "work_function_eV": {"clean": 4.95, "with_it": 4.48}, "d_band_centre_of_the_bonded_atoms_when_clean_eV": 1.01, "largest_move_of_a_slab_atom_Å": 0.36, "wavenumbers_cm-1": "50 100 113 128 157 185 192 258 285 289 313 489 520 528 617 938 1039 1067 1108 1143 1234 1357 1387 1410 1416 1426 1433 1452 1606 2116 2861 2881 2921 2927 3004 3013", "structure_Å": "C1 0.00 0.00 2.32; H2 -0.03 -1.04 2.70; H3 0.03 0.68 3.19; H4 -0.93 0.19 1.77; N5 1.16 0.24 1.48; C6 2.41 0.10 2.22; H7 2.50 -0.93 2.64; H8 3.28 0.28 1.58; H9 2.43 0.81 3.06; Si10 1.39 3.22 0.89; H11 1.27 3.14 2.38; H12 2.57 2.17 0.75; Si(s) 1.09 0.09 -0.28; Ti(s) 2.96 2.24 -1.07; Ti(s) 0.28 4.46 -1.07; Si(s) 2.85 4.92 0.13"}}, "notes": ["Another path has a saddle in rev-vdW-DF2, at +0.12 eV from this top."], "run_times": ["a search for a fragment's poses with the learned potential PET-MAD (102 atoms): 992 s on 16 vCPUs (Intel Xeon).", "a search for a step's saddles with the learned potential PET-MAD (102 atoms): 550 s on 16 vCPUs (AMD EPYC).", "rev-vdW-DF2 search for a saddle and its ends in our DFT code, with the learned potential PET-MAD choosing the steps (102 atoms): 2,546 s on 16 vCPUs (Intel Xeon).", "rev-vdW-DF2 relaxation of a slab in our DFT code (90 atoms): 52 s on 16 vCPUs (Intel Xeon).", "rev-vdW-DF2 single point on a slab in our DFT code, with a search for lower electronic states, 3 runs (90 to 102 atoms): 31 to 1,530 s each on 16 vCPUs (AMD EPYC, Intel Xeon).", "r²SCAN+rVV10 single point on a slab in our DFT code, with a search for lower electronic states, 2 runs (90 to 102 atoms): 119 to 154 s each on 16 vCPUs (AMD EPYC).", "optB88-vdW single point on a slab in our DFT code, with a search for lower electronic states, 2 runs (90 to 102 atoms): 33 to 97 s each on 16 vCPUs (AMD EPYC, Intel Xeon).", "RPBE single point on a slab in our DFT code, with a search for lower electronic states, 2 runs (90 to 102 atoms): 44 to 70 s each on 16 vCPUs (AMD EPYC, Intel Xeon).", "searches for saddles and their ends with a learned potential, and not DFT (102 atoms): 33 s on one shared H100.", "rev-vdW-DF2 force constants of an adsorbate by finite differences in our DFT code, 2 runs (102 atoms): 464 to 1,348 s each on 16 vCPUs (AMD EPYC, Intel Xeon)."]}